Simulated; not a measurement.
{"material": "amorphous Zr₈₇Hf₁₃ oxide", "nominal_atomic_percent": {"Hf": 4.33, "O": 66.67, "Zr": 29.0}, "how_its_cells_were_made": "The learned potential PET-MAD-S 1.6 cooled 6 melts of about 100 atoms (starting temperature 3500 to 4100 K) at 76 to 260 K/ps, with its pressure corrected to DFT's, to 45% of their starting temperature, and then to 300 K in a few ps. VASP, in r²SCAN+rVV10 without spin, then relaxed each glass's atoms and volume at 0 K. Springs kept the hot anions from pairing. So fast a quench leaves more disorder than a real glass has, and the composition may really crystallise or unmix.", "cell": "Number 1 of 6. One cell's values scatter about the glass's.", "atoms_in_the_cell": {"Hf": 4, "O": 66, "Zr": 29}, "structure": {"method": "A learned potential's quench, last relaxed in r²SCAN+rVV10 by our DFT code.", "cubic_cell_side_angstrom": 10.553, "positions_angstrom": {"Hf": [[4.33, 8.71, 4.81], [8.82, 4.19, 8.04], [10.18, 1.09, 7.12], [2.86, 1.23, 9.63]], "O": [[4.13, 7.63, 8.41], [6.65, 10.49, 7.61], [9.48, 6.2, 0.9], [8.77, 10.45, 2.93], [3.66, 7.9, 0.69], [2.19, 9.56, 8.73], [3.27, 6.9, 5.74], [6.96, 0.05, 0.71], [0.18, 7.88, 8.29], [3.27, 5.53, 3.27], [8.21, 2.93, 0.23], [1.9, 5.62, 0.37], [5.85, 6.03, 9.72], [3.48, 9.45, 6.47], [5.73, 8.0, 6.5], [8.87, 8.53, 10.17], [7.27, 5.59, 3.89], [3.5, 3.14, 6.09], [2.91, 8.22, 3.51], [8.89, 3.68, 3.55], [6.37, 8.64, 9.52], [2.01, 6.25, 8.57], [10.1, 2.09, 1.82], [5.78, 4.85, 6.1], [0.68, 2.84, 6.73], [6.91, 1.67, 3.81], [2.7, 3.03, 8.69], [0.86, 1.14, 9.01], [8.72, 3.76, 6.08], [1.15, 2.16, 4.31], [8.6, 6.05, 9.05], [8.47, 7.67, 3.19], [9.07, 2.24, 8.45], [5.26, 6.99, 4.1], [4.38, 4.85, 0.94], [1.73, 2.62, 0.58], [0.85, 7.92, 5.72], [4.08, 0.52, 4.62], [1.03, 10.11, 3.12], [6.78, 4.02, 8.43], [0.9, 8.05, 0.23], [0.04, 4.22, 9.38], [3.12, 2.53, 2.64], [8.75, 8.72, 5.54], [1.8, 4.88, 5.48], [4.95, 2.52, 9.67], [6.25, 9.44, 4.48], [0.74, 4.78, 2.95], [4.37, 10.46, 2.14], [4.13, 5.01, 7.93], [6.18, 7.58, 1.55], [9.43, 10.06, 8.11], [8.96, 0.96, 5.58], [6.1, 2.4, 1.56], [4.4, 10.38, 9.89], [9.42, 0.45, 0.03], [6.26, 2.23, 6.19], [3.89, 1.04, 7.68], [5.24, 3.91, 3.75], [10.44, 5.37, 7.25], [10.02, 5.99, 4.75], [1.8, 0.01, 0.68], [7.75, 6.47, 6.6], [7.16, 5.21, 1.35], [0.5, 7.62, 2.82], [1.13, 0.08, 6.3]], "Zr": [[9.17, 5.7, 2.82], [1.59, 6.63, 4.25], [7.6, 6.98, 0.07], [1.82, 4.36, 7.61], [0.01, 3.77, 4.9], [5.32, 9.33, 0.84], [2.17, 8.06, 7.39], [0.3, 9.65, 9.66], [4.96, 3.01, 7.69], [2.7, 1.16, 5.91], [7.16, 7.49, 4.85], [3.66, 6.29, 9.96], [7.85, 10.13, 9.41], [9.68, 7.14, 6.67], [2.01, 8.77, 1.76], [4.88, 1.69, 3.02], [7.1, 0.44, 5.58], [0.14, 6.33, 9.81], [5.54, 5.8, 2.5], [4.86, 9.59, 8.08], [6.34, 3.73, 0.0], [1.3, 1.4, 2.42], [7.14, 3.64, 4.77], [3.96, 4.93, 5.16], [9.83, 9.11, 3.79], [8.05, 1.43, 1.84], [5.85, 6.26, 7.64], [2.41, 4.32, 1.76], [10.25, 2.39, 10.29]]}}, "density": {"method": "The volume that VASP's r²SCAN+rVV10 gave after the learned potential's quench.", "known_error": "It was 4% from the measured density (root mean square) in 45 oxide glasses and dense films.", "g_per_cm3": 6.24}, "thermal_conductivity": {"method": "Calculated by the harmonic theory of Allen and Feldman, in r²SCAN+rVV10 without spin, by our plane-wave PAW DFT code. That relaxed the cell's atoms again at its volume, to 0.003 eV/Å, and found its force constants by perturbation theory, at 500 eV and Γ. They were interpolated to 4×4×4 wavevectors, with the long-ranged forces of the Born charges. A mode's diffusivity sums its couplings to the others by the heat flux, and we gave that sum's delta function a Gaussian's standard deviation of 1.2 meV, which is four spacings of the lower half of the modes. The modes have Bose–Einstein statistics, and the structure is frozen at every temperature. Anharmonicity, the long free paths of sound waves, any electrons' heat and a film's interfaces are left out.", "known_error": "It usually reads low, and it failed its check on films. For about 55 bulk oxide glasses at room temperature, it gave a median 0.8 of the measured value, and 0.65 to 1.1 for eight in ten. About a quarter of those were measured as diffusivities, which we multiplied by our own heat capacities. For 19 oxide and nitride films the median was 0.8 too, but that range was 0.5 to 1.6, and it predicted the changes between one laboratory's films no better than assuming none. In–Zn and In–Ga–Zn oxides read 0.45 to 0.75, and no oxide of Hf or Zr could be checked. Other temperatures are nearly unchecked, and the cold values can be much lower still, as Si₃N₄'s was at 100 K.", "at_300_k_w_per_m_k": 1.07, "along_x_y_and_z_at_300_k_w_per_m_k": [1.17, 0.982, 1.04], "by_temperature_w_per_m_k": {"100 K": 0.503, "150 K": 0.723, "200 K": 0.881, "250 K": 0.99, "300 K": 1.07, "400 K": 1.16, "500 K": 1.21, "600 K": 1.24}}, "dielectric_response": {"method": "Perturbation theory in r²SCAN+rVV10 by our DFT code, on a shifted 2×2×2 mesh, with the ions' part from the harmonic modes at Γ. One soft mode can dominate that part in a cell.", "known_error": "These weren't themselves checked against measurements. In 356 oxide cells both constants were a median 2% above those of a method in VASP, whose static constant erred by about 25% against measured oxides. That one was 1.6 to 1.8 times too high for five of nine films with much La or Zr, and only 0.4 to 0.6 of the four highest measured constants, those of Nb₂O₅, SrTa₂O₆, LaLuO₃ and a bismuth borate.", "electronic_dielectric_constant": 4.91, "static_dielectric_constant": 29.4, "mean_born_charges_e": {"Hf": 5.27, "O": -2.6, "Zr": 5.19}}, "notes_on_the_results": {"remarks": ["1 of the 6 melts showed Bragg peaks at first, and ended amorphous only when cooled again, faster."]}, "run_times": ["r²SCAN+rVV10 relaxation, perturbation theory with a field and Allen–Feldman sums in our DFT code (99 atoms): 583 s on 16 vCPUs (AMD EPYC)."]}